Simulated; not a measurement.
{"formula": "WCo5Al4", "space_group": "P4/mmm", "property": "altermagnetism and spin splitting", "method": {"name": "r²SCAN", "program": "dft", "known_error": "Its classing of a given order agreed with a second analysis for all 137 antiferromagnets in our tests, so it is as sure as the calculated order and structure."}, "notes": ["The values leave out spin–orbit coupling.", "The remaining notes are on the crystal's structure and ground state.", "r²SCAN puts the magnetic metals Cr, Fe and Co too low in energy beside many of their compounds, so one that has been made can seem unstable, most of all where that element is among its competing phases.", "r²SCAN can give a metal moments that are too large, or that the real one lacks, and can choose the wrong order."], "values": {"is_altermagnet": false, "largest_spin_moment_within_a_sphere_μB": 1.27}, "structure": {"cell": {"a": 2.795, "c": 15.094}, "sites": [["W", "1a", 0, 0, 0], ["Co", "1d", 0.5, 0.5, 0.5], ["Co", "2h", 0.5, 0.5, 0.113], ["Co", "2h", 0.5, 0.5, 0.3087], ["Al", "2g", 0, 0, 0.2131], ["Al", "2g", 0, 0, 0.4043]], "relaxed_in": "r²SCAN", "starting_structure": "a calculated one from the Alexandria database"}, "ground_state": {"method": "r²SCAN", "program": "dft", "energy_above_hull_meV_per_atom": 29, "magnetic_order": "antiferromagnetic"}, "notes_on_the_results": {"notes": ["In the calculated order, spins are opposed in all of the Co1–Co1 pairs at 2.80 Å and in all of the Co2–Co2 pairs at 2.80 Å. An element's sites are numbered as they come in the structure. The real crystal's pattern can be another.", "It isn't an altermagnet, since a translation takes one spin's atoms to the other's, which makes the two spins' bands the same at every k-point. None of the orders that were searched is one."]}}